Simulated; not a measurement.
{"formula": "HfRu6Ga5", "space_group": "Cmmm", "property": "optical response and colour of a metal", "method": {"name": "r²SCAN", "program": "dft", "known_error": "In our tests on 21 metals, its reflectance near 633 nm missed the measured one by 4 percentage points in the median, but by 19 to 28 in copper, TiN and AuAl₂, and in an earlier test by 38 in VN."}, "notes": ["The spectrum is that of independent particles, without local fields or spin–orbit coupling. The free electrons' damping isn't calculated, but taken as 0.1 eV. The transitions between bands are smeared by 0.1 eV, and their lifetimes, which would smooth peaks and dips, are left out.", "A reflectance is a flat surface's at normal incidence, and the colour is that of its mirror reflection in daylight. They and ε are means over polarisations. The film is free-standing and has that mean ε, and the sunlight is AM1.5G. The sphere is far smaller than the wavelength, and a value for a range is a mean over photon energy. The dip is the lowest clear local minimum from 390 to 750 nm, and its place is only rough.", "The lowest plasmon is taken as the first energy at which ε₁ rises through zero with an ε₂ under 2, or under 5 if that zero is sharp. The strongest peak of energy loss can lie far higher. Over 8 eV ε₁ often grazes zero, so the plasmon can be many eV wide, and another zero could have counted. Its energy hasn't been tested against measurement."], "structure": {"cell": {"a": 4.307, "b": 12.852, "c": 6.085}, "sites": [["Hf", "2a", 0, 0, 0], ["Ru", "4l", 0, 0.5, 0.265], ["Ru", "8n", 0, 0.173, 0.2536], ["Ga", "2d", 0, 0, 0.5], ["Ga", "4i", 0, 0.3379, 0], ["Ga", "4j", 0, 0.3348, 0.5]], "relaxed_in": "r²SCAN", "starting_structure": "a calculated one from the Alexandria database"}, "values": {"unscreened_plasma_energy_of_free_electrons_eV": 4.53, "least_unscreened_plasma_energy_over_polarisations_eV": 4.09, "polarisation_of_plasmon_and_onset": "along a", "lowest_plasmon_eV": 20.99, "interband_onset_eV": null, "reflectance_percent": {"450 nm": 44, "550 nm": 41, "633 nm": 35, "650 nm": 34}, "permittivity_at_633_nm": {"ε1": 6.3, "ε2": 9.3}, "dip_in_reflectance": {"wavelength_nm": 670, "reflectance_percent": 33}, "interband_ε2": {"0.5 eV": 67, "0.75 eV": 34, "1 eV": 17, "1.25 eV": 11, "1.5 eV": 8.7, "2 eV": 9.4, "3 eV": 14, "5 eV": 9.3}, "colour_CIELAB": {"L*": 69, "a*": -4, "b*": -4, "C*": 6}, "sunlight_absorbed_by_an_opaque_piece_percent": 45, "daylight_through_a_10_nm_film_percent": 34, "width_of_hyperbolic_range_eV": 0.0, "absorption_of_a_small_sphere_in_water_um2_per_um3": {"400 to 700 nm": 12, "700 to 1350 nm": 10}, "mean_interband_ε2_from_800_to_2500_nm": 23}, "ground_state": {"method": "r²SCAN", "program": "dft", "energy_above_hull_meV_per_atom": 0, "magnetic_order": "none"}, "notes_on_the_results": {"notes": ["The free electrons' plasma energy is 4.53 eV (4.8 along a, 4.1 along b and 4.7 along c). The plasmon is given for light polarised along a, where the crystal conducts best. That polarisation's ε₁ first rises through zero at 1.71 eV, but with an ε₂ of 8.3 that is too damped to count as a plasmon. The lowest zero that is sharp, or has little loss, is the plasmon at 20.99 eV.", "Up to 8 eV, the mean ε₂ of the transitions between bands has local peaks of 16 at 3.9 eV and 11 at 6.6 eV. For light polarised along a, the ε₂ of the transitions between bands is already over 1 at 0.3 eV, the lowest energy that is looked at, so no onset is given. A clear window, in which it stays under 1 just above the plasmon, is looked for only where the plasmon lies under 5 eV.", "At 633 nm, depending on the polarisation, it reflects 34% along a, 37% along b and 33% along c, a contrast of 3 points by the unrounded values.", "Between 0.5 and 5 eV, a small sphere of it in water absorbs with its most prominent peak at 1.62 eV, where its cross-section for each volume is 19 μm² per μm³ and ε is −2.5 + 8.1i for the polarisation that absorbs most. By 5 eV that cross-section has risen further, to 45. The sphere's plasmon needs ε₁ near −3.5 and a small ε₂.", "From 3.97 eV to 4.74 eV, ε₁ is negative for one polarisation and positive for another, and that is the widest of several such stretches. But to count as hyperbolic it has to be larger in size than ε₂ in both, and no such range is 0.05 eV wide. Within that stretch it comes nearest at 4.09 eV, where ε is −0.21 + 16i along a, 0.92 + 15i along b and −0.84 + 14i along c."]}, "run_times": {"this_property": ["r²SCAN single point with independent-particle optics (12 atoms, 360 k-points, 180-point k-mesh for the optics, 184 bands, k·p interpolation between the k-points): 2.1 min on 4 vCPUs (AMD EPYC)."]}}